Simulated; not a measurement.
{"formula": "PaHSe2", "space_group": "R3m", "property": "band gap", "method": {"name": "HSE06, without phonons or spin–orbit coupling, but for the values that name the coupling", "program": "dft", "known_error": "In our three tests on gaps that end in an empty f level, HSE06 without spin–orbit coupling lay 0 to 1.1 eV above the measured optical gap."}, "notes": ["HSE06's band edges were sought on its k-mesh, at points where the ground state's bands lie at or near their edges, and where its own levels pointed to a narrower gap. So a place that symmetry doesn't fix is usually taken from those bands, and is only rough.", "The change that spin–orbit coupling makes to the gap is from HSE06 made self-consistent with it.", "Coordinates of k are in the reciprocal axes of the conventional cell.", "The remaining notes are on the crystal's structure and ground state.", "Few compounds of Pa have been made, so a missing competing phase is likelier than usual."], "values": {"band_gap_eV": 1.99, "gap_type": "indirect", "valence_top_at": "near k = (0.07, 0.07, 0)", "conduction_bottom_at": "near k = (0.34, 0.34, 0.25)", "least_direct_gap_eV": 2.35, "least_direct_gap_at": "near k = (0.26, 0.26, 1.5)", "band_gap_with_spin_orbit_eV": 1.86, "least_direct_gap_with_spin_orbit_eV": 2.1}, "structure": {"cell": {"a": 3.874, "c": 19.922}, "sites": [["Pa", "3a", 0, 0, 0], ["H", "3a", 0, 0, 0.3334], ["Se", "3a", 0, 0, 0.5777], ["Se", "3a", 0, 0, 0.7557]], "relaxed_in": "r²SCAN+rVV10", "starting_structure": "a calculated one from the Alexandria database"}, "ground_state": {"method": "r²SCAN+rVV10", "program": "dft", "energy_above_hull_meV_per_atom": 0, "band_gap_eV": 1.37, "band_gap_with_spin_orbit_eV": 1.24, "magnetic_order": "none"}, "run_times": {"this_property": ["HSE06 single point with band energies, 2 runs (4 atoms): 19 s (49 k-points, bands at 5 k-points) and 77 s (196 k-points, bands at 7 k-points) on 16 vCPUs.", "HSE06+SOC single point with band energies (4 atoms, 49 k-points, bands at 5 k-points): 88 s on 16 vCPUs (AMD EPYC).", "Together these used 49 vCPU-minutes."]}}